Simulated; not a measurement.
{"series": "XPS shifts: perfect cells of amorphous InGaZnO₄ (cooled at 270 K/ps)", "what_changes": "the cell, or the atom", "about": "These values are gathered from the members' own records, and the series may have further members that aren't given here. A pair of members is compared in the methods that have both. The methods disagree on it if two put it in opposite orders, each by more than any stated margin, and it's otherwise too close to tell if one is within that margin. Signs are counted likewise. A percentage is null where the mean size is within the margin. Agreement between methods doesn't show that they're right.", "quantities": [{"quantity": "the binding energy of O 1s less In 3d's, less the same in crystalline In₂O₃, in eV", "methods_and_checks": ["Plane-wave PAW DFT in VASP 6.6.1, with the potentials In_d, Ga_d_GW, Zn, O and H, at 450 eV, in a periodic amorphous cell of about 72 metal atoms, made self-consistent at the one k-point (¼, ¼, ¼). Each run begins with a rough one in PBEsol, which in a charged cell gives a BRMIX warning, as it starts from neutral atoms. Every run is a single point at a structure that r²SCAN relaxed in our DFT code, in a cell that a learned potential had quenched. r²SCAN and LAK are meta-GGAs, and HSE06 is a screened hybrid. A shift is a core electron's binding energy, as XPS sees it, less its element's mean in the perfect cell. An initial-state shift has no hole, and is that of the depth of r²SCAN's 1s level, for the metals too. A shift with the hole comes from the cost in total energy of taking an electron from one atom's O 1s, In 3d, Ga 2p or Zn 2p shell and out of the cell, while the valence electrons relax, without spin, and the atoms and the other core electrons are held. That cost less the 1s level's depth is set against its mean over eight O, or two atoms of that metal, drawn at random from the perfect cell, and the difference is added to the initial-state shift. So a cell's drawn atoms of one element have the same mean shift in every method, and the methods' agreement on the metals is partly by construction. The crystals were relaxed in r²SCAN in VASP, and then run likewise. In, Ga and Zn count as bonded to O within 2.65, 2.35 and 2.5 Å, and to H within 2.45, 2.2 and 2.25, and H to O within 1.3. An initial-state shift can have the wrong sign beside a defect: in our first 450 or so defects, r²SCAN's hole added 0.4 to 1.0 eV at a hydroxyl, and took 0.3 to 1.0 eV from a metal with trapped electrons, 0.2 ± 0.1 from a hydride's metal and 0.1 ± 0.2 from an O beside a vacancy. Beside a charged defect that was alone, with no free carriers, the shifts would be roughly 0.2 eV higher for each positive charge and lower for each negative one, which can be 100% of them, and that isn't added. The few drawn atoms leave the zero of the shifts with a hole unsure by about 0.04 eV, or 8% of a shift of 0.5 eV. In five defects' cells, a cutoff of 600 eV or four k-points moved r²SCAN's shifts by at most 0.01 eV, or 2% of their mean size. Between gases, such shifts were within about 5% of those of PySCF with all electrons, though each metal had only two or three gases. No larger cell was tried, and no second code has repeated a film. Against hydroxyls' measured O 1s shifts in eight crystalline hydroxides and oxyhydroxides, r²SCAN's were 14% (0.16 eV) off on average, mostly too small, which passes our bar of 25%. LAK's and HSE06's were 12% off. In amorphous InGaZnO₄, ZnGa₂O₄ and ZnAl₂O₄, seven separations of O 1s from a metal's line, less the same in that metal's own oxide, were 92% (0.23 eV) off in r²SCAN, which misses that bar, though the sources themselves scatter by 0.1 to 0.3 eV. The shifts of metal–metal bonds in GaSe and InSe had the right sign and were 33% too small, but are too few for a test. No shift at a vacancy or a hydride was checked."], "members": [{"member": "cell 1", "r²SCAN": 0.11, "LAK": 0.12, "HSE06": 0.1}, {"member": "cell 2", "r²SCAN": 0.19, "LAK": 0.21, "HSE06": 0.14}, {"member": "cell 3", "r²SCAN": 0.07, "LAK": 0.08, "HSE06": 0.02}, {"member": "cell 4", "r²SCAN": 0.15, "LAK": 0.13, "HSE06": 0.11}, {"member": "cell 5", "r²SCAN": 0.07, "LAK": 0.06, "HSE06": 0.03}, {"member": "cell 6", "r²SCAN": 0.21, "LAK": 0.2, "HSE06": 0.16}, {"member": "cell 7", "r²SCAN": 0.06, "LAK": 0.04, "HSE06": -0.01}, {"member": "cell 8", "r²SCAN": -0.01, "LAK": -0.03, "HSE06": -0.03}], "agreement": {"margin": 0.05, "all methods": {"on_each_member's_sign": {"agree": 4, "disagree": 0, "too_close_to_tell": 4}, "on_each_pair's_order": {"agree": 14, "disagree": 0, "too_close_to_tell": 14}}, "LAK against r²SCAN": {"on_each_member's_sign": {"agree": 6, "disagree": 0, "too_close_to_tell": 2}, "on_each_pair's_order": {"agree": 18, "disagree": 0, "too_close_to_tell": 10}, "mean_difference": -0.005, "mean_absolute_difference_as_percent_of_the_mean_size": 13.8, "mean_absolute_difference_in_changes_between_members_as_percent_of_their_mean_size": 21.1}, "HSE06 against r²SCAN": {"on_each_member's_sign": {"agree": 4, "disagree": 0, "too_close_to_tell": 4}, "on_each_pair's_order": {"agree": 15, "disagree": 0, "too_close_to_tell": 13}, "mean_difference": -0.0412, "mean_absolute_difference_as_percent_of_the_mean_size": 37.9, "mean_absolute_difference_in_changes_between_members_as_percent_of_their_mean_size": 24.7}}}, {"quantity": "the binding energy of O 1s less Ga 2p's, less the same in crystalline β-Ga₂O₃, in eV", "methods_and_checks": ["Plane-wave PAW DFT in VASP 6.6.1, with the potentials In_d, Ga_d_GW, Zn, O and H, at 450 eV, in a periodic amorphous cell of about 72 metal atoms, made self-consistent at the one k-point (¼, ¼, ¼). Each run begins with a rough one in PBEsol, which in a charged cell gives a BRMIX warning, as it starts from neutral atoms. Every run is a single point at a structure that r²SCAN relaxed in our DFT code, in a cell that a learned potential had quenched. r²SCAN and LAK are meta-GGAs, and HSE06 is a screened hybrid. A shift is a core electron's binding energy, as XPS sees it, less its element's mean in the perfect cell. An initial-state shift has no hole, and is that of the depth of r²SCAN's 1s level, for the metals too. A shift with the hole comes from the cost in total energy of taking an electron from one atom's O 1s, In 3d, Ga 2p or Zn 2p shell and out of the cell, while the valence electrons relax, without spin, and the atoms and the other core electrons are held. That cost less the 1s level's depth is set against its mean over eight O, or two atoms of that metal, drawn at random from the perfect cell, and the difference is added to the initial-state shift. So a cell's drawn atoms of one element have the same mean shift in every method, and the methods' agreement on the metals is partly by construction. The crystals were relaxed in r²SCAN in VASP, and then run likewise. In, Ga and Zn count as bonded to O within 2.65, 2.35 and 2.5 Å, and to H within 2.45, 2.2 and 2.25, and H to O within 1.3. An initial-state shift can have the wrong sign beside a defect: in our first 450 or so defects, r²SCAN's hole added 0.4 to 1.0 eV at a hydroxyl, and took 0.3 to 1.0 eV from a metal with trapped electrons, 0.2 ± 0.1 from a hydride's metal and 0.1 ± 0.2 from an O beside a vacancy. Beside a charged defect that was alone, with no free carriers, the shifts would be roughly 0.2 eV higher for each positive charge and lower for each negative one, which can be 100% of them, and that isn't added. The few drawn atoms leave the zero of the shifts with a hole unsure by about 0.04 eV, or 8% of a shift of 0.5 eV. In five defects' cells, a cutoff of 600 eV or four k-points moved r²SCAN's shifts by at most 0.01 eV, or 2% of their mean size. Between gases, such shifts were within about 5% of those of PySCF with all electrons, though each metal had only two or three gases. No larger cell was tried, and no second code has repeated a film. Against hydroxyls' measured O 1s shifts in eight crystalline hydroxides and oxyhydroxides, r²SCAN's were 14% (0.16 eV) off on average, mostly too small, which passes our bar of 25%. LAK's and HSE06's were 12% off. In amorphous InGaZnO₄, ZnGa₂O₄ and ZnAl₂O₄, seven separations of O 1s from a metal's line, less the same in that metal's own oxide, were 92% (0.23 eV) off in r²SCAN, which misses that bar, though the sources themselves scatter by 0.1 to 0.3 eV. The shifts of metal–metal bonds in GaSe and InSe had the right sign and were 33% too small, but are too few for a test. No shift at a vacancy or a hydride was checked."], "members": [{"member": "cell 1", "r²SCAN": -0.28, "LAK": -0.23, "HSE06": -0.29}, {"member": "cell 2", "r²SCAN": -0.4, "LAK": -0.37, "HSE06": -0.43}, {"member": "cell 3", "r²SCAN": -0.32, "LAK": -0.29, "HSE06": -0.32}, {"member": "cell 4", "r²SCAN": -0.5, "LAK": -0.5, "HSE06": -0.52}, {"member": "cell 5", "r²SCAN": -0.35, "LAK": -0.36, "HSE06": -0.35}, {"member": "cell 6", "r²SCAN": -0.34, "LAK": -0.35, "HSE06": -0.35}, {"member": "cell 7", "r²SCAN": -0.23, "LAK": -0.22, "HSE06": -0.27}, {"member": "cell 8", "r²SCAN": -0.44, "LAK": -0.4, "HSE06": -0.42}], "agreement": {"margin": 0.05, "all methods": {"on_each_member's_sign": {"agree": 8, "disagree": 0}, "on_each_pair's_order": {"agree": 17, "disagree": 0, "too_close_to_tell": 11}}, "LAK against r²SCAN": {"on_each_member's_sign": {"agree": 8, "disagree": 0}, "on_each_pair's_order": {"agree": 18, "disagree": 0, "too_close_to_tell": 10}, "mean_difference": 0.0175, "mean_absolute_difference_as_percent_of_the_mean_size": 6.3, "mean_absolute_difference_in_changes_between_members_as_percent_of_their_mean_size": 26.5}, "HSE06 against r²SCAN": {"on_each_member's_sign": {"agree": 8, "disagree": 0}, "on_each_pair's_order": {"agree": 20, "disagree": 0, "too_close_to_tell": 8}, "mean_difference": -0.0112, "mean_absolute_difference_as_percent_of_the_mean_size": 4.5, "mean_absolute_difference_in_changes_between_members_as_percent_of_their_mean_size": 21.4}}}, {"quantity": "the binding energy of O 1s less Zn 2p's, less the same in crystalline ZnO, in eV", "methods_and_checks": ["Plane-wave PAW DFT in VASP 6.6.1, with the potentials In_d, Ga_d_GW, Zn, O and H, at 450 eV, in a periodic amorphous cell of about 72 metal atoms, made self-consistent at the one k-point (¼, ¼, ¼). Each run begins with a rough one in PBEsol, which in a charged cell gives a BRMIX warning, as it starts from neutral atoms. Every run is a single point at a structure that r²SCAN relaxed in our DFT code, in a cell that a learned potential had quenched. r²SCAN and LAK are meta-GGAs, and HSE06 is a screened hybrid. A shift is a core electron's binding energy, as XPS sees it, less its element's mean in the perfect cell. An initial-state shift has no hole, and is that of the depth of r²SCAN's 1s level, for the metals too. A shift with the hole comes from the cost in total energy of taking an electron from one atom's O 1s, In 3d, Ga 2p or Zn 2p shell and out of the cell, while the valence electrons relax, without spin, and the atoms and the other core electrons are held. That cost less the 1s level's depth is set against its mean over eight O, or two atoms of that metal, drawn at random from the perfect cell, and the difference is added to the initial-state shift. So a cell's drawn atoms of one element have the same mean shift in every method, and the methods' agreement on the metals is partly by construction. The crystals were relaxed in r²SCAN in VASP, and then run likewise. In, Ga and Zn count as bonded to O within 2.65, 2.35 and 2.5 Å, and to H within 2.45, 2.2 and 2.25, and H to O within 1.3. An initial-state shift can have the wrong sign beside a defect: in our first 450 or so defects, r²SCAN's hole added 0.4 to 1.0 eV at a hydroxyl, and took 0.3 to 1.0 eV from a metal with trapped electrons, 0.2 ± 0.1 from a hydride's metal and 0.1 ± 0.2 from an O beside a vacancy. Beside a charged defect that was alone, with no free carriers, the shifts would be roughly 0.2 eV higher for each positive charge and lower for each negative one, which can be 100% of them, and that isn't added. The few drawn atoms leave the zero of the shifts with a hole unsure by about 0.04 eV, or 8% of a shift of 0.5 eV. In five defects' cells, a cutoff of 600 eV or four k-points moved r²SCAN's shifts by at most 0.01 eV, or 2% of their mean size. Between gases, such shifts were within about 5% of those of PySCF with all electrons, though each metal had only two or three gases. No larger cell was tried, and no second code has repeated a film. Against hydroxyls' measured O 1s shifts in eight crystalline hydroxides and oxyhydroxides, r²SCAN's were 14% (0.16 eV) off on average, mostly too small, which passes our bar of 25%. LAK's and HSE06's were 12% off. In amorphous InGaZnO₄, ZnGa₂O₄ and ZnAl₂O₄, seven separations of O 1s from a metal's line, less the same in that metal's own oxide, were 92% (0.23 eV) off in r²SCAN, which misses that bar, though the sources themselves scatter by 0.1 to 0.3 eV. The shifts of metal–metal bonds in GaSe and InSe had the right sign and were 33% too small, but are too few for a test. No shift at a vacancy or a hydride was checked."], "members": [{"member": "cell 1", "r²SCAN": -0.38, "LAK": -0.36, "HSE06": -0.34}, {"member": "cell 2", "r²SCAN": -0.38, "LAK": -0.32, "HSE06": -0.35}, {"member": "cell 3", "r²SCAN": -0.31, "LAK": -0.29, "HSE06": -0.27}, {"member": "cell 4", "r²SCAN": -0.42, "LAK": -0.39, "HSE06": -0.39}, {"member": "cell 5", "r²SCAN": -0.31, "LAK": -0.29, "HSE06": -0.28}, {"member": "cell 6", "r²SCAN": -0.32, "LAK": -0.28, "HSE06": -0.26}, {"member": "cell 7", "r²SCAN": -0.35, "LAK": -0.32, "HSE06": -0.32}, {"member": "cell 8", "r²SCAN": -0.64, "LAK": -0.6, "HSE06": -0.57}], "agreement": {"margin": 0.05, "all methods": {"on_each_member's_sign": {"agree": 8, "disagree": 0}, "on_each_pair's_order": {"agree": 14, "disagree": 0, "too_close_to_tell": 14}}, "LAK against r²SCAN": {"on_each_member's_sign": {"agree": 8, "disagree": 0}, "on_each_pair's_order": {"agree": 14, "disagree": 0, "too_close_to_tell": 14}, "mean_difference": 0.0325, "mean_absolute_difference_as_percent_of_the_mean_size": 8.4, "mean_absolute_difference_in_changes_between_members_as_percent_of_their_mean_size": 14.3}, "HSE06 against r²SCAN": {"on_each_member's_sign": {"agree": 8, "disagree": 0}, "on_each_pair's_order": {"agree": 17, "disagree": 0, "too_close_to_tell": 11}, "mean_difference": 0.0412, "mean_absolute_difference_as_percent_of_the_mean_size": 10.6, "mean_absolute_difference_in_changes_between_members_as_percent_of_their_mean_size": 15.3}}}, {"quantity": "the Ga 2p shift of an atom drawn at random, with the hole, in eV", "methods_and_checks": ["Plane-wave PAW DFT in VASP 6.6.1, with the potentials In_d, Ga_d_GW, Zn, O and H, at 450 eV, in a periodic amorphous cell of about 72 metal atoms, made self-consistent at the one k-point (¼, ¼, ¼). Each run begins with a rough one in PBEsol, which in a charged cell gives a BRMIX warning, as it starts from neutral atoms. Every run is a single point at a structure that r²SCAN relaxed in our DFT code, in a cell that a learned potential had quenched. r²SCAN and LAK are meta-GGAs, and HSE06 is a screened hybrid. A shift is a core electron's binding energy, as XPS sees it, less its element's mean in the perfect cell. An initial-state shift has no hole, and is that of the depth of r²SCAN's 1s level, for the metals too. A shift with the hole comes from the cost in total energy of taking an electron from one atom's O 1s, In 3d, Ga 2p or Zn 2p shell and out of the cell, while the valence electrons relax, without spin, and the atoms and the other core electrons are held. That cost less the 1s level's depth is set against its mean over eight O, or two atoms of that metal, drawn at random from the perfect cell, and the difference is added to the initial-state shift. So a cell's drawn atoms of one element have the same mean shift in every method, and the methods' agreement on the metals is partly by construction. The crystals were relaxed in r²SCAN in VASP, and then run likewise. In, Ga and Zn count as bonded to O within 2.65, 2.35 and 2.5 Å, and to H within 2.45, 2.2 and 2.25, and H to O within 1.3. An initial-state shift can have the wrong sign beside a defect: in our first 450 or so defects, r²SCAN's hole added 0.4 to 1.0 eV at a hydroxyl, and took 0.3 to 1.0 eV from a metal with trapped electrons, 0.2 ± 0.1 from a hydride's metal and 0.1 ± 0.2 from an O beside a vacancy. Beside a charged defect that was alone, with no free carriers, the shifts would be roughly 0.2 eV higher for each positive charge and lower for each negative one, which can be 100% of them, and that isn't added. The few drawn atoms leave the zero of the shifts with a hole unsure by about 0.04 eV, or 8% of a shift of 0.5 eV. In five defects' cells, a cutoff of 600 eV or four k-points moved r²SCAN's shifts by at most 0.01 eV, or 2% of their mean size. Between gases, such shifts were within about 5% of those of PySCF with all electrons, though each metal had only two or three gases. No larger cell was tried, and no second code has repeated a film. Against hydroxyls' measured O 1s shifts in eight crystalline hydroxides and oxyhydroxides, r²SCAN's were 14% (0.16 eV) off on average, mostly too small, which passes our bar of 25%. LAK's and HSE06's were 12% off. In amorphous InGaZnO₄, ZnGa₂O₄ and ZnAl₂O₄, seven separations of O 1s from a metal's line, less the same in that metal's own oxide, were 92% (0.23 eV) off in r²SCAN, which misses that bar, though the sources themselves scatter by 0.1 to 0.3 eV. The shifts of metal–metal bonds in GaSe and InSe had the right sign and were 33% too small, but are too few for a test. No shift at a vacancy or a hydride was checked."], "members": [{"member": "cell 1, Ga 34 (4 O)", "r²SCAN": 0.17, "LAK": 0.16, "HSE06": 0.18}, {"member": "cell 1, Ga 45 (4 O)", "r²SCAN": -0.05, "LAK": -0.04, "HSE06": -0.05}, {"member": "cell 2, Ga 25 (4 O)", "r²SCAN": 0.2, "LAK": 0.2, "HSE06": 0.2}, {"member": "cell 2, Ga 34 (4 O)", "r²SCAN": 0.24, "LAK": 0.23, "HSE06": 0.24}, {"member": "cell 3, Ga 31 (4 O)", "r²SCAN": -0.1, "LAK": -0.12, "HSE06": -0.11}, {"member": "cell 3, Ga 40 (5 O)", "r²SCAN": -0.19, "LAK": -0.17, "HSE06": -0.18}, {"member": "cell 4, Ga 25 (5 O)", "r²SCAN": 0.26, "LAK": 0.27, "HSE06": 0.25}, {"member": "cell 4, Ga 32 (4 O)", "r²SCAN": 0.16, "LAK": 0.14, "HSE06": 0.16}, {"member": "cell 5, Ga 29 (5 O)", "r²SCAN": 0.3, "LAK": 0.31, "HSE06": 0.32}, {"member": "cell 5, Ga 32 (5 O)", "r²SCAN": -0.35, "LAK": -0.37, "HSE06": -0.38}, {"member": "cell 6, Ga 26 (4 O)", "r²SCAN": -0.01, "LAK": -0.03, "HSE06": -0.02}, {"member": "cell 6, Ga 44 (5 O)", "r²SCAN": 0.14, "LAK": 0.16, "HSE06": 0.15}, {"member": "cell 7, Ga 39 (4 O)", "r²SCAN": 0.59, "LAK": 0.61, "HSE06": 0.6}, {"member": "cell 7, Ga 44 (4 O)", "r²SCAN": 0.05, "LAK": 0.04, "HSE06": 0.04}, {"member": "cell 8, Ga 36 (4 O)", "r²SCAN": 0.07, "LAK": 0.05, "HSE06": 0.08}, {"member": "cell 8, Ga 45 (5 O)", "r²SCAN": -0.29, "LAK": -0.27, "HSE06": -0.3}], "agreement": {"margin": 0.05, "all methods": {"on_each_member's_sign": {"agree": 12, "disagree": 0, "too_close_to_tell": 4}, "on_each_pair's_order": {"agree": 106, "disagree": 0, "too_close_to_tell": 14}}, "LAK against r²SCAN": {"on_each_member's_sign": {"agree": 12, "disagree": 0, "too_close_to_tell": 4}, "on_each_pair's_order": {"agree": 107, "disagree": 0, "too_close_to_tell": 13}, "mean_difference": -0.00125, "mean_absolute_difference_as_percent_of_the_mean_size": 7.6, "mean_absolute_difference_in_changes_between_members_as_percent_of_their_mean_size": 7.0}, "HSE06 against r²SCAN": {"on_each_member's_sign": {"agree": 13, "disagree": 0, "too_close_to_tell": 3}, "on_each_pair's_order": {"agree": 107, "disagree": 0, "too_close_to_tell": 13}, "mean_difference": -0.000625, "mean_absolute_difference_as_percent_of_the_mean_size": 4.7, "mean_absolute_difference_in_changes_between_members_as_percent_of_their_mean_size": 5.0}}}, {"quantity": "the In 3d shift of an atom drawn at random, with the hole, in eV", "methods_and_checks": ["Plane-wave PAW DFT in VASP 6.6.1, with the potentials In_d, Ga_d_GW, Zn, O and H, at 450 eV, in a periodic amorphous cell of about 72 metal atoms, made self-consistent at the one k-point (¼, ¼, ¼). Each run begins with a rough one in PBEsol, which in a charged cell gives a BRMIX warning, as it starts from neutral atoms. Every run is a single point at a structure that r²SCAN relaxed in our DFT code, in a cell that a learned potential had quenched. r²SCAN and LAK are meta-GGAs, and HSE06 is a screened hybrid. A shift is a core electron's binding energy, as XPS sees it, less its element's mean in the perfect cell. An initial-state shift has no hole, and is that of the depth of r²SCAN's 1s level, for the metals too. A shift with the hole comes from the cost in total energy of taking an electron from one atom's O 1s, In 3d, Ga 2p or Zn 2p shell and out of the cell, while the valence electrons relax, without spin, and the atoms and the other core electrons are held. That cost less the 1s level's depth is set against its mean over eight O, or two atoms of that metal, drawn at random from the perfect cell, and the difference is added to the initial-state shift. So a cell's drawn atoms of one element have the same mean shift in every method, and the methods' agreement on the metals is partly by construction. The crystals were relaxed in r²SCAN in VASP, and then run likewise. In, Ga and Zn count as bonded to O within 2.65, 2.35 and 2.5 Å, and to H within 2.45, 2.2 and 2.25, and H to O within 1.3. An initial-state shift can have the wrong sign beside a defect: in our first 450 or so defects, r²SCAN's hole added 0.4 to 1.0 eV at a hydroxyl, and took 0.3 to 1.0 eV from a metal with trapped electrons, 0.2 ± 0.1 from a hydride's metal and 0.1 ± 0.2 from an O beside a vacancy. Beside a charged defect that was alone, with no free carriers, the shifts would be roughly 0.2 eV higher for each positive charge and lower for each negative one, which can be 100% of them, and that isn't added. The few drawn atoms leave the zero of the shifts with a hole unsure by about 0.04 eV, or 8% of a shift of 0.5 eV. In five defects' cells, a cutoff of 600 eV or four k-points moved r²SCAN's shifts by at most 0.01 eV, or 2% of their mean size. Between gases, such shifts were within about 5% of those of PySCF with all electrons, though each metal had only two or three gases. No larger cell was tried, and no second code has repeated a film. Against hydroxyls' measured O 1s shifts in eight crystalline hydroxides and oxyhydroxides, r²SCAN's were 14% (0.16 eV) off on average, mostly too small, which passes our bar of 25%. LAK's and HSE06's were 12% off. In amorphous InGaZnO₄, ZnGa₂O₄ and ZnAl₂O₄, seven separations of O 1s from a metal's line, less the same in that metal's own oxide, were 92% (0.23 eV) off in r²SCAN, which misses that bar, though the sources themselves scatter by 0.1 to 0.3 eV. The shifts of metal–metal bonds in GaSe and InSe had the right sign and were 33% too small, but are too few for a test. No shift at a vacancy or a hydride was checked."], "members": [{"member": "cell 1, In 17 (5 O)", "r²SCAN": -0.02, "LAK": -0.02, "HSE06": -0.01}, {"member": "cell 1, In 6 (6 O)", "r²SCAN": -0.25, "LAK": -0.25, "HSE06": -0.26}, {"member": "cell 2, In 16 (5 O)", "r²SCAN": -0.06, "LAK": -0.08, "HSE06": -0.06}, {"member": "cell 2, In 17 (5 O)", "r²SCAN": 0.23, "LAK": 0.24, "HSE06": 0.23}, {"member": "cell 3, In 10 (6 O)", "r²SCAN": -0.25, "LAK": -0.27, "HSE06": -0.29}, {"member": "cell 3, In 2 (5 O)", "r²SCAN": 0.46, "LAK": 0.48, "HSE06": 0.5}, {"member": "cell 4, In 18 (5 O)", "r²SCAN": 0.18, "LAK": 0.17, "HSE06": 0.2}, {"member": "cell 4, In 22 (6 O)", "r²SCAN": 0.0, "LAK": 0.02, "HSE06": -0.01}, {"member": "cell 5, In 13 (6 O)", "r²SCAN": -0.19, "LAK": -0.2, "HSE06": -0.19}, {"member": "cell 5, In 2 (5 O)", "r²SCAN": 0.07, "LAK": 0.08, "HSE06": 0.08}, {"member": "cell 6, In 7 (6 O)", "r²SCAN": 0.24, "LAK": 0.27, "HSE06": 0.24}, {"member": "cell 6, In 8 (5 O)", "r²SCAN": 0.0, "LAK": -0.02, "HSE06": 0.0}, {"member": "cell 7, In 13 (5 O)", "r²SCAN": 0.31, "LAK": 0.32, "HSE06": 0.32}, {"member": "cell 7, In 22 (5 O)", "r²SCAN": 0.12, "LAK": 0.11, "HSE06": 0.11}, {"member": "cell 8, In 0 (6 O)", "r²SCAN": -0.02, "LAK": -0.02, "HSE06": -0.05}, {"member": "cell 8, In 17 (5 O)", "r²SCAN": 0.55, "LAK": 0.55, "HSE06": 0.58}], "agreement": {"margin": 0.05, "all methods": {"on_each_member's_sign": {"agree": 12, "disagree": 0, "too_close_to_tell": 4}, "on_each_pair's_order": {"agree": 104, "disagree": 0, "too_close_to_tell": 16}}, "LAK against r²SCAN": {"on_each_member's_sign": {"agree": 12, "disagree": 0, "too_close_to_tell": 4}, "on_each_pair's_order": {"agree": 106, "disagree": 0, "too_close_to_tell": 14}, "mean_difference": 0.000625, "mean_absolute_difference_as_percent_of_the_mean_size": 6.4, "mean_absolute_difference_in_changes_between_members_as_percent_of_their_mean_size": 6.5}, "HSE06 against r²SCAN": {"on_each_member's_sign": {"agree": 12, "disagree": 0, "too_close_to_tell": 4}, "on_each_pair's_order": {"agree": 106, "disagree": 0, "too_close_to_tell": 14}, "mean_difference": 0.00125, "mean_absolute_difference_as_percent_of_the_mean_size": 7.5, "mean_absolute_difference_in_changes_between_members_as_percent_of_their_mean_size": 8.2}}}, {"quantity": "the O 1s shift of an atom drawn at random, with the hole, in eV", "methods_and_checks": ["Plane-wave PAW DFT in VASP 6.6.1, with the potentials In_d, Ga_d_GW, Zn, O and H, at 450 eV, in a periodic amorphous cell of about 72 metal atoms, made self-consistent at the one k-point (¼, ¼, ¼). Each run begins with a rough one in PBEsol, which in a charged cell gives a BRMIX warning, as it starts from neutral atoms. Every run is a single point at a structure that r²SCAN relaxed in our DFT code, in a cell that a learned potential had quenched. r²SCAN and LAK are meta-GGAs, and HSE06 is a screened hybrid. A shift is a core electron's binding energy, as XPS sees it, less its element's mean in the perfect cell. An initial-state shift has no hole, and is that of the depth of r²SCAN's 1s level, for the metals too. A shift with the hole comes from the cost in total energy of taking an electron from one atom's O 1s, In 3d, Ga 2p or Zn 2p shell and out of the cell, while the valence electrons relax, without spin, and the atoms and the other core electrons are held. That cost less the 1s level's depth is set against its mean over eight O, or two atoms of that metal, drawn at random from the perfect cell, and the difference is added to the initial-state shift. So a cell's drawn atoms of one element have the same mean shift in every method, and the methods' agreement on the metals is partly by construction. The crystals were relaxed in r²SCAN in VASP, and then run likewise. In, Ga and Zn count as bonded to O within 2.65, 2.35 and 2.5 Å, and to H within 2.45, 2.2 and 2.25, and H to O within 1.3. An initial-state shift can have the wrong sign beside a defect: in our first 450 or so defects, r²SCAN's hole added 0.4 to 1.0 eV at a hydroxyl, and took 0.3 to 1.0 eV from a metal with trapped electrons, 0.2 ± 0.1 from a hydride's metal and 0.1 ± 0.2 from an O beside a vacancy. Beside a charged defect that was alone, with no free carriers, the shifts would be roughly 0.2 eV higher for each positive charge and lower for each negative one, which can be 100% of them, and that isn't added. The few drawn atoms leave the zero of the shifts with a hole unsure by about 0.04 eV, or 8% of a shift of 0.5 eV. In five defects' cells, a cutoff of 600 eV or four k-points moved r²SCAN's shifts by at most 0.01 eV, or 2% of their mean size. Between gases, such shifts were within about 5% of those of PySCF with all electrons, though each metal had only two or three gases. No larger cell was tried, and no second code has repeated a film. Against hydroxyls' measured O 1s shifts in eight crystalline hydroxides and oxyhydroxides, r²SCAN's were 14% (0.16 eV) off on average, mostly too small, which passes our bar of 25%. LAK's and HSE06's were 12% off. In amorphous InGaZnO₄, ZnGa₂O₄ and ZnAl₂O₄, seven separations of O 1s from a metal's line, less the same in that metal's own oxide, were 92% (0.23 eV) off in r²SCAN, which misses that bar, though the sources themselves scatter by 0.1 to 0.3 eV. The shifts of metal–metal bonds in GaSe and InSe had the right sign and were 33% too small, but are too few for a test. No shift at a vacancy or a hydride was checked."], "members": [{"member": "cell 1, O 109 (InGaZn)", "r²SCAN": -0.04, "LAK": -0.03, "HSE06": -0.07}, {"member": "cell 1, O 110 (In2Ga)", "r²SCAN": -0.25, "LAK": -0.24, "HSE06": -0.25}, {"member": "cell 1, O 112 (InGa2)", "r²SCAN": 0.79, "LAK": 0.81, "HSE06": 0.83}, {"member": "cell 1, O 134 (In3Ga)", "r²SCAN": 0.07, "LAK": 0.09, "HSE06": 0.08}, {"member": "cell 1, O 146 (InGaZn2)", "r²SCAN": 0.02, "LAK": -0.01, "HSE06": 0.01}, {"member": "cell 1, O 149 (InGaZn2)", "r²SCAN": 0.56, "LAK": 0.54, "HSE06": 0.56}, {"member": "cell 1, O 155 (InGaZn)", "r²SCAN": -0.39, "LAK": -0.4, "HSE06": -0.42}, {"member": "cell 1, O 94 (In2Ga)", "r²SCAN": -0.09, "LAK": -0.09, "HSE06": -0.08}, {"member": "cell 2, O 109 (InGaZn)", "r²SCAN": 0.14, "LAK": 0.15, "HSE06": 0.14}, {"member": "cell 2, O 116 (InGaZn)", "r²SCAN": -0.46, "LAK": -0.48, "HSE06": -0.49}, {"member": "cell 2, O 143 (InZn2)", "r²SCAN": -0.69, "LAK": -0.72, "HSE06": -0.73}, {"member": "cell 2, O 146 (InGaZn2)", "r²SCAN": 0.35, "LAK": 0.32, "HSE06": 0.37}, {"member": "cell 2, O 155 (InGa2)", "r²SCAN": 0.18, "LAK": 0.21, "HSE06": 0.19}, {"member": "cell 2, O 82 (In2Ga)", "r²SCAN": 0.26, "LAK": 0.3, "HSE06": 0.29}, {"member": "cell 2, O 88 (In2Zn)", "r²SCAN": -0.77, "LAK": -0.8, "HSE06": -0.8}, {"member": "cell 2, O 91 (InGaZn)", "r²SCAN": 0.56, "LAK": 0.58, "HSE06": 0.59}, {"member": "cell 3, O 107 (InGa2)", "r²SCAN": 0.27, "LAK": 0.29, "HSE06": 0.29}, {"member": "cell 3, O 110 (In2Ga)", "r²SCAN": -0.18, "LAK": -0.16, "HSE06": -0.16}, {"member": "cell 3, O 111 (InZn3)", "r²SCAN": 0.22, "LAK": 0.2, "HSE06": 0.2}, {"member": "cell 3, O 147 (InZn2)", "r²SCAN": -1.09, "LAK": -1.12, "HSE06": -1.15}, {"member": "cell 3, O 161 (Ga3)", "r²SCAN": 1.15, "LAK": 1.18, "HSE06": 1.21}, {"member": "cell 3, O 165 (In2Ga2)", "r²SCAN": 0.2, "LAK": 0.2, "HSE06": 0.21}, {"member": "cell 3, O 80 (InZn2)", "r²SCAN": -0.78, "LAK": -0.82, "HSE06": -0.84}, {"member": "cell 3, O 94 (In4)", "r²SCAN": -0.32, "LAK": -0.3, "HSE06": -0.29}, {"member": "cell 4, O 114 (InZn3)", "r²SCAN": -0.1, "LAK": -0.13, "HSE06": -0.12}, {"member": "cell 4, O 154 (In2GaZn)", "r²SCAN": 0.38, "LAK": 0.4, "HSE06": 0.42}, {"member": "cell 4, O 72 (InZn3)", "r²SCAN": -0.37, "LAK": -0.41, "HSE06": -0.38}, {"member": "cell 4, O 78 (Ga2Zn)", "r²SCAN": 0.48, "LAK": 0.52, "HSE06": 0.49}, {"member": "cell 4, O 84 (InGa2Zn)", "r²SCAN": 0.18, "LAK": 0.18, "HSE06": 0.19}, {"member": "cell 4, O 86 (In2Zn)", "r²SCAN": -0.77, "LAK": -0.77, "HSE06": -0.77}, {"member": "cell 4, O 87 (In2Ga)", "r²SCAN": -0.43, "LAK": -0.43, "HSE06": -0.44}, {"member": "cell 4, O 89 (In3Zn)", "r²SCAN": -0.41, "LAK": -0.39, "HSE06": -0.42}, {"member": "cell 5, O 102 (Ga2Zn)", "r²SCAN": -0.42, "LAK": -0.42, "HSE06": -0.44}, {"member": "cell 5, O 137 (InGaZn2)", "r²SCAN": 0.57, "LAK": 0.58, "HSE06": 0.57}, {"member": "cell 5, O 148 (In3Zn)", "r²SCAN": 0.02, "LAK": 0.01, "HSE06": 0.04}, {"member": "cell 5, O 160 (InGaZn2)", "r²SCAN": -0.17, "LAK": -0.19, "HSE06": -0.2}, {"member": "cell 5, O 164 (In2Zn2)", "r²SCAN": 0.52, "LAK": 0.52, "HSE06": 0.55}, {"member": "cell 5, O 74 (In2Ga)", "r²SCAN": -0.01, "LAK": -0.01, "HSE06": 0.01}, {"member": "cell 5, O 77 (InGaZn2)", "r²SCAN": 0.48, "LAK": 0.47, "HSE06": 0.46}, {"member": "cell 5, O 95 (Ga3)", "r²SCAN": 0.27, "LAK": 0.3, "HSE06": 0.27}, {"member": "cell 6, O 101 (Ga3)", "r²SCAN": 0.29, "LAK": 0.33, "HSE06": 0.31}, {"member": "cell 6, O 109 (In3Zn)", "r²SCAN": -0.47, "LAK": -0.48, "HSE06": -0.47}, {"member": "cell 6, O 132 (InGa2)", "r²SCAN": 0.46, "LAK": 0.48, "HSE06": 0.49}, {"member": "cell 6, O 166 (InZn3)", "r²SCAN": 0.13, "LAK": 0.12, "HSE06": 0.14}, {"member": "cell 6, O 75 (In3Zn)", "r²SCAN": -0.36, "LAK": -0.36, "HSE06": -0.37}, {"member": "cell 6, O 86 (InGa2)", "r²SCAN": 0.42, "LAK": 0.45, "HSE06": 0.45}, {"member": "cell 6, O 87 (In2Ga)", "r²SCAN": -0.11, "LAK": -0.1, "HSE06": -0.11}, {"member": "cell 6, O 96 (Zn4)", "r²SCAN": -0.15, "LAK": -0.2, "HSE06": -0.2}, {"member": "cell 7, O 104 (InGaZn)", "r²SCAN": -0.07, "LAK": -0.04, "HSE06": -0.06}, {"member": "cell 7, O 105 (Ga3)", "r²SCAN": -0.11, "LAK": -0.11, "HSE06": -0.12}, {"member": "cell 7, O 137 (In2Zn2)", "r²SCAN": -0.01, "LAK": -0.01, "HSE06": -0.01}, {"member": "cell 7, O 141 (InGa2Zn)", "r²SCAN": 0.45, "LAK": 0.44, "HSE06": 0.47}, {"member": "cell 7, O 151 (InZn3)", "r²SCAN": -0.11, "LAK": -0.14, "HSE06": -0.12}, {"member": "cell 7, O 73 (In2Ga2)", "r²SCAN": 0.0, "LAK": 0.0, "HSE06": 0.02}, {"member": "cell 7, O 80 (In2GaZn)", "r²SCAN": -0.46, "LAK": -0.44, "HSE06": -0.46}, {"member": "cell 7, O 99 (InGaZn2)", "r²SCAN": -0.28, "LAK": -0.28, "HSE06": -0.29}, {"member": "cell 8, O 108 (Ga2Zn2)", "r²SCAN": 0.44, "LAK": 0.4, "HSE06": 0.4}, {"member": "cell 8, O 120 (In4)", "r²SCAN": -0.29, "LAK": -0.28, "HSE06": -0.3}, {"member": "cell 8, O 137 (In2Zn2)", "r²SCAN": 0.31, "LAK": 0.31, "HSE06": 0.3}, {"member": "cell 8, O 159 (Ga2Zn)", "r²SCAN": 0.78, "LAK": 0.78, "HSE06": 0.78}, {"member": "cell 8, O 78 (In2Ga)", "r²SCAN": 0.27, "LAK": 0.28, "HSE06": 0.29}, {"member": "cell 8, O 82 (In3)", "r²SCAN": -0.2, "LAK": -0.19, "HSE06": -0.21}, {"member": "cell 8, O 86 (In2GaZn)", "r²SCAN": 0.71, "LAK": 0.71, "HSE06": 0.71}, {"member": "cell 8, O 97 (In3Zn)", "r²SCAN": 0.75, "LAK": 0.77, "HSE06": 0.79}], "agreement": {"margin": 0.05, "all methods": {"on_each_member's_sign": {"agree": 57, "disagree": 0, "too_close_to_tell": 7}, "on_each_pair's_order": {"agree": 1840, "disagree": 0, "too_close_to_tell": 176}}, "LAK against r²SCAN": {"on_each_member's_sign": {"agree": 57, "disagree": 0, "too_close_to_tell": 7}, "on_each_pair's_order": {"agree": 1851, "disagree": 0, "too_close_to_tell": 165}, "mean_difference": 0.000781, "mean_absolute_difference_as_percent_of_the_mean_size": 4.7, "mean_absolute_difference_in_changes_between_members_as_percent_of_their_mean_size": 4.9}, "HSE06 against r²SCAN": {"on_each_member's_sign": {"agree": 58, "disagree": 0, "too_close_to_tell": 6}, "on_each_pair's_order": {"agree": 1860, "disagree": 0, "too_close_to_tell": 156}, "mean_difference": 0.000469, "mean_absolute_difference_as_percent_of_the_mean_size": 5.3, "mean_absolute_difference_in_changes_between_members_as_percent_of_their_mean_size": 5.4}}}, {"quantity": "the Zn 2p shift of an atom drawn at random, with the hole, in eV", "methods_and_checks": ["Plane-wave PAW DFT in VASP 6.6.1, with the potentials In_d, Ga_d_GW, Zn, O and H, at 450 eV, in a periodic amorphous cell of about 72 metal atoms, made self-consistent at the one k-point (¼, ¼, ¼). Each run begins with a rough one in PBEsol, which in a charged cell gives a BRMIX warning, as it starts from neutral atoms. Every run is a single point at a structure that r²SCAN relaxed in our DFT code, in a cell that a learned potential had quenched. r²SCAN and LAK are meta-GGAs, and HSE06 is a screened hybrid. A shift is a core electron's binding energy, as XPS sees it, less its element's mean in the perfect cell. An initial-state shift has no hole, and is that of the depth of r²SCAN's 1s level, for the metals too. A shift with the hole comes from the cost in total energy of taking an electron from one atom's O 1s, In 3d, Ga 2p or Zn 2p shell and out of the cell, while the valence electrons relax, without spin, and the atoms and the other core electrons are held. That cost less the 1s level's depth is set against its mean over eight O, or two atoms of that metal, drawn at random from the perfect cell, and the difference is added to the initial-state shift. So a cell's drawn atoms of one element have the same mean shift in every method, and the methods' agreement on the metals is partly by construction. The crystals were relaxed in r²SCAN in VASP, and then run likewise. In, Ga and Zn count as bonded to O within 2.65, 2.35 and 2.5 Å, and to H within 2.45, 2.2 and 2.25, and H to O within 1.3. An initial-state shift can have the wrong sign beside a defect: in our first 450 or so defects, r²SCAN's hole added 0.4 to 1.0 eV at a hydroxyl, and took 0.3 to 1.0 eV from a metal with trapped electrons, 0.2 ± 0.1 from a hydride's metal and 0.1 ± 0.2 from an O beside a vacancy. Beside a charged defect that was alone, with no free carriers, the shifts would be roughly 0.2 eV higher for each positive charge and lower for each negative one, which can be 100% of them, and that isn't added. The few drawn atoms leave the zero of the shifts with a hole unsure by about 0.04 eV, or 8% of a shift of 0.5 eV. In five defects' cells, a cutoff of 600 eV or four k-points moved r²SCAN's shifts by at most 0.01 eV, or 2% of their mean size. Between gases, such shifts were within about 5% of those of PySCF with all electrons, though each metal had only two or three gases. No larger cell was tried, and no second code has repeated a film. Against hydroxyls' measured O 1s shifts in eight crystalline hydroxides and oxyhydroxides, r²SCAN's were 14% (0.16 eV) off on average, mostly too small, which passes our bar of 25%. LAK's and HSE06's were 12% off. In amorphous InGaZnO₄, ZnGa₂O₄ and ZnAl₂O₄, seven separations of O 1s from a metal's line, less the same in that metal's own oxide, were 92% (0.23 eV) off in r²SCAN, which misses that bar, though the sources themselves scatter by 0.1 to 0.3 eV. The shifts of metal–metal bonds in GaSe and InSe had the right sign and were 33% too small, but are too few for a test. No shift at a vacancy or a hydride was checked."], "members": [{"member": "cell 1, Zn 52 (4 O)", "r²SCAN": 0.16, "LAK": 0.15, "HSE06": 0.15}, {"member": "cell 1, Zn 68 (5 O)", "r²SCAN": 0.31, "LAK": 0.32, "HSE06": 0.32}, {"member": "cell 2, Zn 66 (4 O)", "r²SCAN": -0.02, "LAK": 0.0, "HSE06": -0.01}, {"member": "cell 2, Zn 70 (4 O)", "r²SCAN": -0.48, "LAK": -0.5, "HSE06": -0.49}, {"member": "cell 3, Zn 49 (4 O)", "r²SCAN": -0.03, "LAK": -0.04, "HSE06": -0.02}, {"member": "cell 3, Zn 54 (4 O)", "r²SCAN": 0.25, "LAK": 0.27, "HSE06": 0.25}, {"member": "cell 4, Zn 53 (4 O)", "r²SCAN": -0.16, "LAK": -0.17, "HSE06": -0.16}, {"member": "cell 4, Zn 60 (4 O)", "r²SCAN": 0.1, "LAK": 0.11, "HSE06": 0.1}, {"member": "cell 5, Zn 63 (4 O)", "r²SCAN": -0.07, "LAK": -0.09, "HSE06": -0.09}, {"member": "cell 5, Zn 68 (4 O)", "r²SCAN": 0.55, "LAK": 0.57, "HSE06": 0.57}, {"member": "cell 6, Zn 58 (4 O)", "r²SCAN": -0.53, "LAK": -0.54, "HSE06": -0.53}, {"member": "cell 6, Zn 70 (4 O)", "r²SCAN": -0.24, "LAK": -0.23, "HSE06": -0.24}, {"member": "cell 7, Zn 56 (4 O)", "r²SCAN": 0.0, "LAK": 0.0, "HSE06": 0.01}, {"member": "cell 7, Zn 60 (4 O)", "r²SCAN": -0.31, "LAK": -0.31, "HSE06": -0.32}, {"member": "cell 8, Zn 53 (4 O)", "r²SCAN": -0.12, "LAK": -0.16, "HSE06": -0.1}, {"member": "cell 8, Zn 65 (5 O)", "r²SCAN": -0.24, "LAK": -0.2, "HSE06": -0.26}], "agreement": {"margin": 0.05, "all methods": {"on_each_member's_sign": {"agree": 13, "disagree": 0, "too_close_to_tell": 3}, "on_each_pair's_order": {"agree": 107, "disagree": 0, "too_close_to_tell": 13}}, "LAK against r²SCAN": {"on_each_member's_sign": {"agree": 13, "disagree": 0, "too_close_to_tell": 3}, "on_each_pair's_order": {"agree": 107, "disagree": 0, "too_close_to_tell": 13}, "mean_difference": 0.000625, "mean_absolute_difference_as_percent_of_the_mean_size": 7.0, "mean_absolute_difference_in_changes_between_members_as_percent_of_their_mean_size": 6.9}, "HSE06 against r²SCAN": {"on_each_member's_sign": {"agree": 13, "disagree": 0, "too_close_to_tell": 3}, "on_each_pair's_order": {"agree": 110, "disagree": 0, "too_close_to_tell": 10}, "mean_difference": 0.000625, "mean_absolute_difference_as_percent_of_the_mean_size": 4.2, "mean_absolute_difference_in_changes_between_members_as_percent_of_their_mean_size": 4.3}}}]}